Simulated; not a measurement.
{"formula": "Na2BeB2O5", "space_group": "C2/c", "property": "point defect", "of": {"defect": "O vacancy", "site": ["O", "8f", 0.1559, 0.3277, 0.6588]}, "method": {"name": "DD-RSH-CAM supercell at one k-point, with the atoms held where r²SCAN left them after a search in PBEsol, and corrected for its size", "program": "VASP 6.6.1, with our DFT code for the band gap and the permittivities, and pydefect 0.10.1 for the correction", "known_error": "Seven anion vacancies' levels were 0.2 eV from measured ones on average."}, "notes": ["Charges from +2 to 0 were calculated, in a supercell of 80 atoms whose images lie 9.7 Å apart. There, at one mean-value k-point, away from Γ, VASP relaxed nine defect structures with PBEsol, and then, with r²SCAN, the best at each charge that the defect held. A relaxation stops, often at its first step in the second functional, once it is predicted to gain under 4 meV more in the first or 8 meV in the second, and that gain is counted. One that runs out of steps may have up to 50 meV left. The size correction (after Kumagai and Oba) uses a static permittivity of 4.6 to 6.1 by axis. Of three sites it is on the one that is lowest at a charge of +2, by 0.10 and 0.26 eV in PBEsol. Its other charges were started only there, and on another site its levels may differ.", "In our tests on nine oxides of Zn, Cd or main-group metals, DD-RSH-CAM's gap was always wider than the measured one, by 0.7 eV on average. So this gap may be too wide, and levels may lie nearer one edge or both than is given.", "The remaining notes are on the crystal's structure and ground state.", "The gap in r²SCAN is typically 20 to 30% too narrow, by our tests."], "caution": "Some of these results are doubtful; see the notes after them.", "values": {"host_band_gap_eV": 9.64, "stable_charges": [2, 1, 0], "further_charges_may_be_stable": true, "transition_levels": [{"charges": "+2/+1", "above_valence_band_eV": 4.78, "below_conduction_band_eV": 4.86}, {"charges": "+1/0", "above_valence_band_eV": 5.56, "below_conduction_band_eV": 4.08}]}, "structure": {"cell": {"a": 5.782, "b": 8.143, "c": 8.868, "beta": 100.28}, "sites": [["Na", "8f", 0.0148, 0.1948, 0.0749], ["Be", "4e", 0, 0.7904, 0.25], ["B", "8f", 0.1652, 0.4928, 0.6768], ["O", "4e", 0, 0.4267, 0.25], ["O", "8f", 0.1559, 0.3277, 0.6588], ["O", "8f", 0.1697, 0.0888, 0.8722]], "relaxed_in": "r²SCAN", "starting_structure": "a measured one from the Crystallography Open Database"}, "ground_state": {"method": "r²SCAN", "program": "our DFT code", "energy_above_hull_meV_per_atom": 0, "magnetic_order": "none"}, "notes_on_the_results": {"notes": ["VASP then ran DD-RSH-CAM on three of the defect's structures and on the perfect cell, with the atoms held. Those are the states that were stable in r²SCAN or might become so, and the hybrid hasn't tested any other charge. The valence-band top is the perfect cell's highest level, moved by r²SCAN's step from its k-point to the true top, and the gap of 9.6 eV is DD-RSH-CAM's by our DFT code. DD-RSH-CAM's share of exact exchange falls from 100% at short range to 42% at long range, which is the inverse of the crystal's electronic permittivity, and is half way between at 0.3 Å.", "As the Fermi level rises through the gap, the defect's charge goes from +2 to +1, then 0. (+2/+1) lies 4.78 eV above the valence-band top and 4.86 eV below the conduction-band bottom. (+1/0) lies 5.56 eV above the valence-band top and 4.08 eV below the conduction-band bottom. No negative state was found to be stable in the gap.", "Counting from the valence-band top, the study from r²SCAN's energies, in HSE06's gap of 6.8 eV, has (+2/+1) at 2.66 eV; (+1/0) at 3.49 eV. That puts (+2/+1) 4.10 eV and (+1/0) 3.27 eV below HSE06's conduction-band bottom.", "At a charge of +2, its nearest B (at first 1.35 Å away) moves about 0.55 Å outwards, and its nearest Be (at first 1.63 Å away) moves about 0.5 Å outwards. At a charge of +1, with one unpaired electron and 58% of the atoms' spin on one B, its nearest B (at first 1.35 Å away) moves by under 0.05 Å on average, and its nearest Be (at first 1.63 Å away) moves about 0.35 Å outwards. At a charge of 0, its nearest B (at first 1.35 Å away) moves about 0.2 Å inwards, and its nearest Be (at first 1.63 Å away) moves about 0.05 Å inwards.", "At a charge of +2, DD-RSH-CAM leaves a force of 0.8 eV/Å, net of any in the perfect cell, on an atom, so that state might gain up to some tenths of an eV by relaxing.", "No run was made at a negative charge, since the search stops where PBEsol shows no level of the defect's own for more electrons, so such a state isn't ruled out."]}, "run_times": {"this_property": ["Our DFT code, r²SCAN DFPT permittivity and Born charges with their ground state (20 atoms, 42 k-points, further k-points of its own for the field's response): 11 s on 16 vCPUs (AMD EPYC).", "Our DFT code, RPA@r²SCAN dielectric matrix at one q-point with its ground state (20 atoms, 3 k-points, 857 empty bands, 150 eV screening cutoff): 12 s on 16 vCPUs (Intel Xeon).", "Our DFT code, DD-RSH-CAM single point (20 atoms, 30 k-points): 29 s on 16 vCPUs (Intel Xeon).", "Our DFT code, DD-RSH-CAM's screened stand-in single point with band energies (20 atoms, 30 k-points, bands at 2 k-points): 47 s on 16 vCPUs (Intel Xeon).", "Our DFT code, r²SCAN single point (20 atoms, 42 k-points): 16 s on 4 vCPUs (Intel Xeon).", "Our DFT code, HSE06 single point with band energies (20 atoms, 30 k-points, bands at 2 k-points): 78 s on 16 vCPUs (Intel Xeon).", "Our DFT code, r²SCAN single point with band energies (20 atoms, 108 k-points, bands at 4 k-points): 22 s on 4 vCPUs (Intel Xeon).", "Our DFT code, r²SCAN DFPT Γ-point phonons, permittivity and Born charges with their ground state (20 atoms, 42 k-points, further k-points of its own for the field's response): 41 s on 16 vCPUs (Intel Xeon).", "pydefect, finite-size charge corrections, 10 runs: 2 to 3 s each on 4 vCPUs, summing to 24 s.", "Its runs, timed or not, include those on the perfect crystal, and the semilocal search for the defect's structures."]}}